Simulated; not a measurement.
{"formula": "LaY7O12", "space_group": "I2_12_12_1", "property": "surface energy and band edges", "of": {"face": "(0 1 1)", "terminations": ["YO3, with 2 Y at 0.21 Å beneath it as cut", "O, with LaO at 0.10 Å beneath it as cut"]}, "method": {"name": "r²SCAN on a slab, with HSE06 for the band edges that are marked so", "program": "dft", "known_error": "In our tests on ten faces, ionisation energies were on average 0.4 eV off in HSE06 and 0.8 in r²SCAN, and up to 1.1 and 1.7 too low (MgO), and seven faces' affinities 0.3 and 0.4 eV off on average, and up to 0.9 and 1.2; the surface energy is untested."}, "notes": ["The band edges are the crystal's own, and leave out the face's states in the gap, which either side may hold.", "The cut breaks 12.3 Y–O (2.24 to 2.34 Å) and 2.5 La–O (2.42 to 2.43 Å) bonds per nm², for the two new faces together.", "The slab's two sides differ, so its energy and stress are their means, and any pair of numbers is in the order of the terminations.", "The slab is bare and stoichiometric. A learned potential (PET-OMat) chose its cut and starting positions, from which r²SCAN relaxed it, with its middle held. A reconstruction may have been missed.", "The remaining notes are on the crystal's structure and ground state.", "The gap in r²SCAN is typically 20 to 30% too narrow, by our tests."], "caution": "Some of these results are doubtful; see the notes after them.", "values": {"mean_surface_energy_J_per_m2": 1.24, "ionisation_energy_eV": [5.04, 4.82], "electron_affinity_eV": [0.73, 0.52], "ionisation_energy_hse06_eV": [5.72, 5.49], "electron_affinity_hse06_eV": [0.4, 0.17], "filled_surface_states_above_valence_top_eV": 0.19, "empty_surface_states_below_conduction_bottom_eV": 0.57, "mean_tensile_surface_stress_averaged_over_directions_N_per_m": 0.4, "outer_atoms_move_out_from_slab_middle_A": [{"Y": -0.24, "O": -0.09}, {"O": -0.1}]}, "structure": {"cell": {"a": 10.697, "b": 10.707, "c": 10.721}, "sites": [["La", "4c", 0, 0.25, 0.2214], ["Y", "4a", 0.2852, 0, 0.25], ["Y", "4a", 0.7786, 0, 0.25], ["Y", "4b", 0.25, 0.214, 0], ["Y", "4b", 0.25, 0.7178, 0], ["Y", "4c", 0, 0.25, 0.7172], ["Y", "8d", 0.0025, 0.4989, 0.9955], ["O", "8d", 0.0977, 0.141, 0.869], ["O", "8d", 0.104, 0.3658, 0.3765], ["O", "8d", 0.1289, 0.4001, 0.6432], ["O", "8d", 0.1335, 0.0897, 0.134], ["O", "8d", 0.1394, 0.1305, 0.5988], ["O", "8d", 0.146, 0.3711, 0.0971]], "relaxed_in": "r²SCAN", "starting_structure": "a guess, made by putting other elements into another crystal's structure, and relaxing or resizing it with learned potentials", "slab": {"atoms": 120, "thickness_A": 22.7, "surface_cell": {"a": 9.27, "b": 9.27, "gamma": 109.6}}}, "ground_state": {"method": "r²SCAN", "program": "dft", "energy_above_hull_meV_per_atom": 13, "magnetic_order": "none"}, "notes_on_the_results": {"notes": ["The lowest of the face's empty states lies only 1.08 eV under the lower of the two vacuum levels. If it's on that side, it may reach well outside the face.", "Another cut of this face gives 1.28 J/m², as the mean of its two sides."]}, "run_times": {"this_property": ["The learned potential PET-OMat, first guess at the structure, which DFT may not use (40 atoms): 8 s on 4 vCPUs (Intel Xeon).", "The learned potential PET-OMat, screening and relaxations of candidate slabs, 4 runs: from 71 s (at most 128 atoms, 1 face) to 10 min (at most 128 atoms, 11 faces) on 16 vCPUs, summing to 18 min.", "r²SCAN single point, 18 runs: from 21 s (40 atoms, 36 k-points) to 5.1 min (240 atoms, 4 k-points, cell with vacuum) on 16 vCPUs (AMD EPYC), summing to 29 min.", "r²SCAN single point (40 atoms, 32 k-points): 55 s on 4 vCPUs (AMD EPYC).", "r²SCAN relaxation in a fixed cell, 8 runs (4 k-points, cell with vacuum): from 50 s (80 atoms, 5 steps) to 5.9 min (240 atoms, 5 steps) on 16 vCPUs (AMD EPYC), summing to 16 min.", "r²SCAN single point with band energies, 4 runs (bands at 14 k-points, cell with vacuum): from 3.5 min (120 atoms, 9 k-points) to 16 min (240 atoms, 4 k-points) on 16 vCPUs (AMD EPYC), summing to 27 min.", "r²SCAN single point with band energies, 2 runs (40 atoms, bands at 1 k-point): 23 s (2×2×2 k-mesh) and 34 s (16 k-points) on 4 vCPUs (AMD EPYC).", "HSE06 single point (40 atoms, 2×2×2 k-mesh): 24 s on 16 vCPUs (AMD EPYC).", "HSE06 single point (160 atoms, 1 k-point, cell with vacuum): 18 min on 16 vCPUs (AMD EPYC).", "HSE06 single point, 3 runs (80 atoms, 4 k-points, cell with vacuum): 37 to 46 min each on 32 vCPUs (AMD EPYC), summing to 2.1 h.", "Together these used 98 vCPU-hours.", "These runs were for 4 cuts of its faces together."]}}